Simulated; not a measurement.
{"formula": "YAsTe", "space_group": "Pnma", "property": "Seebeck coefficient against doping and temperature", "of": {"carriers": "holes"}, "method": {"name": "Boltzmann equation at a constant relaxation time, on r²SCAN's bands with spin–orbit coupling and without rVV10", "program": "The DFT code and BoltzTraP2 26.3.1", "known_error": "In our tests on six undoped semimetals at 300 K, it had the wrong sign in four, and missed the measured coefficients by 9 to 177 μV/K. In later tests with the DFT code on ScAs and WSi₂, whose bands overlap by over 1 eV, it had the right signs, and missed their small coefficients by up to 7 μV/K. Our only test on a doped crystal whose bands overlap by over 0.1 eV in r²SCAN was Cu₃SbSe₄, which is really a semiconductor, and there it missed measured coefficients by up to 340 μV/K. Our checks add no k-points between the lines that a note describes, so a value can occasionally be off by several times what they show, above all where many bands cross near an edge, as in a supercell."}, "notes": ["Each mass is that of one parabolic band with as many holes and the same conductivity or Seebeck coefficient. Those are of the holes alone, and count the undoped crystal's own among them.", "The values without an axis are for grains of all orientations side by side.", "While one sign of carrier conducts, the coefficient depends on how the relaxation time changes with energy, and not on its length. The second set of values has scattering in proportion to the density of states, which in doped crystals missed measurements by more, nearly always falling short, and sometimes had the wrong sign. Among undoped semimetals it had the measured sign in CoSi, NbP, NbAs, TaAs and ScAs, but on r²SCAN's bands not in Fe₂VAl.", "Doping only moves the Fermi level in the static crystal's bands, which is crude at 10²¹ per cm³. Phonon drag and polarons are left out, and whether the crystal can be so doped or so heated isn't calculated."], "caution": "Some of these results are doubtful; see the notes after them.", "values": {"net_doping_per_cm3": [1e+18, 1e+19, 1e+20, 1e+21], "seebeck_coefficient_microvolt_per_K": {"300 K": [-5, -5, -3, 3], "600 K": [-23, -23, -20, 1], "900 K": [-39, -39, -36, -9]}, "seebeck_coefficient_with_scattering_by_density_of_states_microvolt_per_K": {"300 K": [-72, -71, -63, -3], "600 K": [-91, -91, -91, -50], "900 K": [-91, -92, -93, -82]}, "seebeck_coefficient_by_axis_microvolt_per_K": {"a": {"300 K": [54, 54, 50, 19], "600 K": [76, 76, 73, 40], "900 K": [90, 89, 86, 55]}, "b": {"300 K": [-19, -19, -17, -11], "600 K": [-46, -46, -44, -27], "900 K": [-64, -64, -63, -44]}, "c": {"300 K": [1, 1, 3, 18], "600 K": [-8, -8, -4, 26], "900 K": [-23, -22, -17, 24]}}, "conductivity_over_relaxation_time_1e18_per_ohm_m_s": {"300 K": [64, 64, 64, 65], "600 K": [71, 71, 70, 67], "900 K": [80, 80, 78, 71]}, "conductivity_over_relaxation_time_by_axis_1e18_per_ohm_m_s": {"a": {"300 K": [25, 25, 27, 40], "600 K": [24, 24, 25, 37], "900 K": [23, 23, 24, 35]}, "b": {"300 K": [120, 120, 120, 100], "600 K": [140, 140, 130, 110], "900 K": [160, 160, 150, 120]}, "c": {"300 K": [47, 47, 47, 53], "600 K": [52, 52, 52, 57], "900 K": [60, 60, 59, 61]}}, "undoped_seebeck_coefficient_microvolt_per_K": {"300 K": -5, "600 K": -23, "900 K": -39}, "undoped_seebeck_coefficient_with_scattering_by_density_of_states_microvolt_per_K": {"300 K": -72, "600 K": -91, "900 K": -91}, "undoped_seebeck_coefficient_by_axis_microvolt_per_K": {"a": {"300 K": 54, "600 K": 76, "900 K": 90}, "b": {"300 K": -19, "600 K": -46, "900 K": -64}, "c": {"300 K": 1, "600 K": -9, "900 K": -23}}, "undoped_conductivity_over_relaxation_time_1e18_per_ohm_m_s": {"300 K": 64, "600 K": 71, "900 K": 80}, "undoped_conductivity_over_relaxation_time_by_axis_1e18_per_ohm_m_s": {"a": {"300 K": 25, "600 K": 24, "900 K": 23}, "b": {"300 K": 120, "600 K": 140, "900 K": 160}, "c": {"300 K": 47, "600 K": 52, "900 K": 60}}, "undoped_carriers_of_each_sign_per_cm3": {"300 K": 3.7e+20, "600 K": 4.3e+20, "900 K": 5.2e+20}, "fermi_level_below_the_valence_band_top_eV": {"300 K": [0.06, 0.06, 0.07, 0.16], "600 K": [0.05, 0.05, 0.06, 0.15], "900 K": [0.03, 0.03, 0.04, 0.15]}, "conductivity_mass_in_electron_masses": {"300 K": [0.97, 0.98, 0.99, 1.1], "600 K": [1.0, 1.0, 1.1, 1.1], "900 K": [1.1, 1.1, 1.1, 1.2]}, "seebeck_mass_in_electron_masses": {"300 K": [2.3, 2.3, 2.3, 2.0], "600 K": [2.1, 2.1, 2.1, 1.9], "900 K": [2.0, 2.0, 1.9, 1.8]}, "highest_power_factor_over_relaxation_time_1e10_W_per_m_K2_s": {"300 K": null, "600 K": null}, "doping_at_that_power_factor_per_cm3": {"300 K": null, "600 K": null}, "seebeck_coefficient_at_that_power_factor_microvolt_per_K": {"300 K": null, "600 K": null}, "overlap_of_these_bands_eV": 0.35}, "structure": {"cell": {"a": 18.234, "b": 4.044, "c": 4.107}, "sites": [["Y", "4c", 0.1292, 0.25, 0.226], ["As", "4c", 0.0033, 0.25, 0.6982], ["Te", "4c", 0.3123, 0.25, 0.2281]], "relaxed_in": "r²SCAN+rVV10", "starting_structure": "a calculated one from the Alexandria database"}, "ground_state": {"method": "r²SCAN+rVV10", "program": "dft", "energy_above_hull_meV_per_atom": 36, "magnetic_order": "none"}, "notes_on_the_results": {"notes": ["The undoped crystal's own electrons and holes change the coefficient by 10 μV/K or more up to 10²¹ per cm³ at 300 K, up to 10²¹ at 600 K and up to 10²¹ at 900 K, and the second set's often at heavier doping and lower temperature too. Those values, of which some even have their sign reversed, hang on the overlap, and on giving electrons and holes the same relaxation time. r²SCAN can close a real gap. HSE06 gives these bands no gap.", "The bands have an overlap of 0.35 eV, against an overlap of 0.33 eV without spin–orbit coupling. A narrow gap or an overlap can change much with the method, and these results with it.", "The sums count the calculated bands' states within 1.2 eV of the band edges, with BoltzTraP2's limit on the Fermi function's argument (fd._FD_XMAX) set to 60. For the second set, our script finds the mean squared velocity at each energy in bins of 0.005 meV, on up to eight randomly shifted k-meshes.", "BoltzTraP2 interpolated the bands from 2,772 k-points that symmetry leaves distinct, and misses further points near the edges by about 2 meV. The crystal's lattice planes lie up to 18.2 Å apart, so each k-point near a band edge was put on a line of 16 across the zone, at right angles to those planes. As a check, the sums were repeated with lines of half as many, and with a Fourier series that is smoother from one line to the next, and on a coarser mesh of the interpolated bands, each time with other random shifts. That changes the given tables of Seebeck coefficients and conductivities by 4% or less, with a coefficient's size taken as at least 86 μV/K and at most 500. Any that it changes by over 5%, or doesn't give, is null, as is an axis's coefficient wherever its conductivity is. So is any mass or power factor that rests on one, or itself changes by over 10%, or whose best doping isn't settled.", "If the real crystal has a gap, even HSE06 may leave it too narrow or closed, since the structure was relaxed without one, which can move the bonds that set it.", "The undoped values hang on the overlap, and the coefficient above all on the assumption that electrons and holes have the same relaxation time.", "The highest power factor is sought among the dopings of 10¹⁷ to 10²¹ per cm³ that give the coefficient the carriers' own sign, and leave the Fermi level within 0.5 eV of the overlap. At 900 K there is no such doping.", "The remaining notes are on the crystal's structure and ground state.", "The crystal lies 36 meV per atom above another structure of this formula, one built by analogy with a form of DyAsTe, in space group Pnma too but with its atoms arranged differently."]}, "run_times": {"this_property": ["r²SCAN single point, 2 runs (12 atoms): 8 s (30 k-points) and 18 s (128 k-points) on 4 vCPUs (AMD EPYC).", "r²SCAN single point (12 atoms, 288 k-points): 11 s on 16 vCPUs (AMD EPYC).", "r²SCAN single point with band energies, 2 runs (12 atoms, 160 k-points): 15 s (bands at 170 k-points) and 24 s (bands at 452 k-points) on 16 vCPUs (AMD EPYC).", "r²SCAN single point with band energies, 2 runs (12 atoms, 160 k-points): 16 s (bands at 26 k-points) and 20 s (bands at 17 k-points) on 4 vCPUs (AMD EPYC).", "r²SCAN+SOC single point with band energies, 6 runs (12 atoms, 180 k-points): from 31 s (bands at 41 k-points) to 69 s (bands at 125 k-points) on 16 vCPUs (AMD EPYC), summing to 5.8 min.", "r²SCAN+SOC single point with band energies, 9 runs (12 atoms, 180 k-points): from 83 s (bands at 233 k-points) to 3.9 min (bands at 232 k-points) on 16 vCPUs (Intel Xeon), summing to 25 min.", "BoltzTraP2, band interpolation and Boltzmann transport, 4 runs (12 atoms, 12 bands): from 77 s (1,494 irreducible k-points) to 3.5 min (2,772 irreducible k-points) on 4 vCPUs, summing to 9.2 min.", "Together these used 9.2 vCPU-hours."]}}